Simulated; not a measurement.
{"formula": "Fe3Al13", "space_group": "R3c", "property": "magnetic ground state among collinear orders", "method": {"name": "r²SCAN", "program": "dft", "known_error": "On metals of V to Ni other than oxides and halides in our tests, it told rightly whether a magnet has a net moment or is an antiferromagnet in 82 of 96, made strong magnets' net moments 14% too large on average, and gave moments to 13 of 22 that have no magnetic order. Its competing phases and elements may have used one too. Put on one zero, their energies agreed within 0.13 meV per atom in nine of ten, but about one magnetic run in fifty ended in another state."}, "notes": ["r²SCAN puts the magnetic metals Cr, Fe and Co too low in energy beside many of their compounds, so one that has been made can seem unstable, most of all where that element is among its competing phases."], "structure": {"cell": {"a": 14.385, "c": 7.644}, "sites": [["Fe", "18b", 0.001, 0.1736, 0], ["Al", "6a", 0, 0, 0.4895], ["Al", "18b", 0.0012, 0.3611, 0.497], ["Al", "18b", 0.0317, 0.1818, 0.3317], ["Al", "18b", 0.1668, 0.3348, 0.0833], ["Al", "18b", 0.1743, 0.0292, 0.6693]], "relaxed_in": "r²SCAN", "starting_structure": "a calculated one from the Open Quantum Materials Database"}, "values": {"magnetic_order": "none", "kind_of_order_is_decided_in_this_method": true, "net_moment_μB_per_formula_unit": 0.0}, "ground_state": {"method": "r²SCAN", "program": "dft", "energy_above_hull_meV_per_atom": 15}, "notes_on_the_results": {"notes": ["No lower state came from starting with parallel or opposed spins."]}}